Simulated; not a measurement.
{"formula": "MgCd7O8", "space_group": "P3m1", "property": "point defect", "of": {"defect": "F on O's site", "site": ["O", "1b", "1/3", "2/3", 0.8873]}, "method": {"name": "HSE06 supercell at one k-point, with the atoms held where r²SCAN left them after a search in PBEsol, and corrected for its size", "program": "VASP 6.6.1, with our DFT code for the band gap and the permittivities, and pydefect 0.10.1 for the correction"}, "notes": ["Only the nearest neighbours are listed, so longer bonds may be left out.", "A shallow level's depth isn't the hybrid's own, since the model takes its mass and permittivity from the study in r²SCAN.", "The remaining notes are on the crystal's structure and ground state.", "The gap of an oxide of Zn, Cd, In or tetravalent Sn in r²SCAN is often half the real one."], "caution": "Some of these results are doubtful; see the notes after them.", "values": {"host_band_gap_eV": 1.46, "stable_charges": [1, 0], "transition_levels": [{"charges": "+1/0", "above_valence_band_eV": 1.44, "below_conduction_band_eV": 0.02, "kind": "shallow donor"}]}, "structure": {"cell": {"a": 7.184, "c": 5.597}, "sites": [["Mg", "1a", 0, 0, 0], ["Cd", "1b", "1/3", "2/3", 0.4919], ["Cd", "3d", 0.5026, 0.4974, 0.9916], ["Cd", "3d", 0.8376, 0.1624, 0.498], ["O", "1a", 0, 0, 0.3512], ["O", "1b", "1/3", "2/3", 0.8873], ["O", "3d", 0.5019, 0.4981, 0.3877], ["O", "3d", 0.8464, 0.1536, 0.8947]], "relaxed_in": "r²SCAN", "starting_structure": "a calculated one, made by putting other elements into a structure from the Materials Project or the Crystallography Open Database and relaxing it with the learned potential PET-OMat"}, "ground_state": {"method": "r²SCAN", "program": "our DFT code", "energy_above_hull_meV_per_atom": 89, "magnetic_order": "none"}, "notes_on_the_results": {"notes": ["Charges from +1 to −1 were calculated, in a supercell of 96 atoms whose images lie 11.2 Å apart. There, at one mean-value k-point, away from Γ, VASP relaxed twelve defect structures with PBEsol, and then, with r²SCAN, the best at each charge that the defect held. A relaxation stops, often at its first step in the second functional, once it is predicted to gain under 4 meV more in the first or 8 meV in the second, and that gain is counted. One that runs out of steps may have up to 50 meV left. The size correction (after Kumagai and Oba) uses a static permittivity of 9.7 to 11.0 by axis, from our DFT code's perturbation theory with r²SCAN. That functional gives this crystal a direct gap of only 0.51 eV, so the permittivity is a rough one, from a coarse k-mesh that avoids the points of high symmetry. Of three sites it is on the one that is lowest at a charge of +1, by 0.07 and 0.09 eV in PBEsol. Its other charges were started only there, and on another site its levels may differ. Of the four sites that O has, only three were calculated.", "VASP then ran HSE06 on two of the defect's structures and on the perfect cell, with the atoms held. Those are the states that were stable in r²SCAN or might become so, and the hybrid hasn't tested any other charge. The valence-band top is the perfect cell's highest level, moved by r²SCAN's step from its k-point to the true top, and the gap of 1.5 eV is HSE06's by our DFT code.", "As the Fermi level rises through the gap, the defect's charge goes from +1 to 0. (+1/0) is shallow: no deeper state of its electron was found, and a hydrogen-like model with a calculated band mass of 0.15 free-electron masses binds it by roughly 0.02 eV. No negative state was found to be stable in the gap.", "Counting from the valence-band top, the study from r²SCAN's energies, in the same gap, has (+1/0) shallow, about 0.02 eV from the conduction-band bottom by a hydrogen-like model.", "At a charge of +1, it has 4 Cd at 2.35 to 2.39 Å, where O had 4 Cd at 2.19 to 2.21 Å.", "In HSE06 some of the charge is in a band at a charge of 0, so that state is left out.", "At a charge of −1 the extra electrons spread widely from each of the search's usual starting structures that settled in PBEsol, whose conduction band lies too low. So four distorted starting structures were relaxed again at a k-point where that band lies 0.93 eV higher. None gave a settled structure with those electrons localised in the gap. A DX centre isn't ruled out.", "These further numbers aren't settled. A state at a charge of 0 isn't counted, since some of the charge is in a band. If it is counted, then by HSE06's own states, at +1 and 0, (+1/0) lies 0.40 eV inside the conduction band. The energy of so spread an electron depends on the cell. At its one k-point, the perfect crystal's lowest empty level lies 0.68 eV above the conduction-band bottom, and the electron gains up to 0.09 eV by exchange with itself."], "on_the_method": {"known_error": "Twenty donors' levels were 0.13 eV from measured ones on average, but the eight deeper than 0.1 eV were 0.3 off and the worst 1.2."}}, "run_times": {"this_property": ["Our DFT code, r²SCAN single point (16 atoms, 48 k-points): 10 s on 4 vCPUs (Intel Xeon).", "Our DFT code, HSE06 single point (16 atoms, 80 k-points): 66 s on 16 vCPUs (AMD EPYC).", "Our DFT code, r²SCAN single point with band energies (16 atoms, 96 k-points, bands at 4 k-points): 20 s on 4 vCPUs (AMD EPYC).", "Our DFT code, r²SCAN DFPT permittivity and Born charges with their ground state (16 atoms, 36 k-points): 3.5 min on 16 vCPUs (AMD EPYC).", "Our DFT code, r²SCAN DFPT Γ-point phonons with their ground state (16 atoms, 36 k-points): 27 min on 16 vCPUs (AMD EPYC).", "pydefect, finite-size charge corrections, 12 runs: 2 to 3 s each on 4 vCPUs, summing to 32 s.", "Its runs, timed or not, include those on the perfect crystal, and the semilocal search for the defect's structures."]}}